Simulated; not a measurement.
{"formula": "La2GeSi3", "space_group": "Imm2", "property": "optical response and colour of a metal", "method": {"name": "r²SCAN", "program": "dft", "known_error": "In our tests on 21 metals, its reflectance near 633 nm missed the measured one by 4 percentage points in the median, but by 19 to 28 in copper, TiN and AuAl₂, and in an earlier test by 38 in VN."}, "notes": ["The spectrum is that of independent particles, without local fields or spin–orbit coupling. The free electrons' damping isn't calculated, but taken as 0.1 eV. The transitions between bands are smeared by 0.1 eV, and their lifetimes, which would smooth peaks and dips, are left out.", "A reflectance is a flat surface's at normal incidence, and the colour is that of its mirror reflection in daylight. They and ε are means over polarisations. The film is free-standing and has that mean ε, and the sunlight is AM1.5G. The sphere is far smaller than the wavelength, and a value for a range is a mean over photon energy. The dip is the lowest clear local minimum from 390 to 750 nm, and its place is only rough.", "r²SCAN misplaces the f levels of La, so the transitions from or to them are unreliable.", "The lowest plasmon is taken as the first energy at which ε₁ rises through zero with an ε₂ under 2, or under 5 if that zero is sharp. The strongest peak of energy loss can lie far higher. Over 8 eV ε₁ often grazes zero, so the plasmon can be many eV wide, and another zero could have counted. Its energy hasn't been tested against measurement."], "values": {"unscreened_plasma_energy_of_free_electrons_eV": 4.83, "least_unscreened_plasma_energy_over_polarisations_eV": 4.71, "polarisation_of_plasmon_and_onset": "none, as they are those of the mean ε", "lowest_plasmon_eV": 14.49, "interband_onset_eV": null, "reflectance_percent": {"450 nm": 46, "550 nm": 52, "633 nm": 56, "650 nm": 57}, "permittivity_at_633_nm": {"ε1": -4.0, "ε2": 17}, "dip_in_reflectance": {"wavelength_nm": 440, "reflectance_percent": 46}, "interband_ε2": {"0.5 eV": 73, "0.75 eV": 48, "1 eV": 30, "1.25 eV": 25, "1.5 eV": 22, "2 eV": 16, "3 eV": 15, "5 eV": 7.9}, "plasmonic_quality_−ε1/ε2_at_633_nm": 0.23, "colour_CIELAB": {"L*": 78, "a*": 1, "b*": 6, "C*": 6}, "sunlight_absorbed_by_an_opaque_piece_percent": 39, "daylight_through_a_10_nm_film_percent": 29, "width_of_hyperbolic_range_eV": 0.0, "absorption_of_a_small_sphere_in_water_um2_per_um3": {"400 to 700 nm": 17, "700 to 1350 nm": 5.5}, "mean_interband_ε2_from_800_to_2500_nm": 37}, "structure": {"cell": {"a": 4.352, "b": 4.439, "c": 13.902}, "sites": [["La", "2a", 0, 0, 0], ["La", "2b", 0, 0.5, 0.2522], ["Ge", "2a", 0, 0, 0.5855], ["Si", "2a", 0, 0, 0.4129], ["Si", "2b", 0, 0.5, 0.668], ["Si", "2b", 0, 0.5, 0.8358]], "relaxed_in": "r²SCAN", "starting_structure": "a calculated one from the Open Quantum Materials Database"}, "ground_state": {"method": "r²SCAN", "program": "dft", "energy_above_hull_meV_per_atom": 15, "magnetic_order": "none"}, "notes_on_the_results": {"notes": ["The free electrons' plasma energy is 4.83 eV (4.9 along a, 4.8 along b and 4.7 along c). The mean ε₁ first rises through zero at 2.69 eV, but with an ε₂ of 13 that is too damped to count as a plasmon. The lowest zero that is sharp, or has little loss, is the plasmon at 14.49 eV.", "The mean ε₂ of the transitions between bands is already over 1 at 0.3 eV, the lowest energy that is looked at, so no onset is given. A clear window, in which it stays under 1 just above the plasmon, is looked for only where the plasmon lies under 5 eV.", "At 633 nm, depending on the polarisation, it reflects 55% along a, 57% along b and 57% along c, a contrast of 3 points by the unrounded values.", "The absorption of a small sphere of it in water has no strong, clear peak between 0.5 and 5 eV, but rises to 64 μm² per μm³ by 5 eV. The sphere's plasmon needs ε₁ near −3.5 and a small ε₂.", "From 2.46 eV to 2.83 eV, ε₁ is negative for one polarisation and positive for another, and that is the widest of several such stretches. But to count as hyperbolic it has to be larger in size than ε₂ in both, and no such range is 0.05 eV wide. Within that stretch it comes nearest at 2.64 eV, where ε is −1.3 + 13i along a, −1.7 + 13i along b and 1.7 + 12i along c."]}, "run_times": {"this_property": ["r²SCAN single point with independent-particle optics (6 atoms, 480 k-points, 240-point k-mesh for the optics, 89 bands, k·p interpolation between the k-points): 80 s on 4 vCPUs (AMD EPYC)."]}}